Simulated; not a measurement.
{"formula": "VMn4Co10Ge5", "space_group": "R-3m", "property": "relaxed structure and formation energy", "method": {"name": "r²SCAN", "program": "dft", "known_error": "On magnetic metals in our tests, it missed measured formation enthalpies by 0.08 eV per atom and volumes by 2% on average. Its competing phases and elements may have used any of our builds. Put on one zero, their energies agreed within 0.13 meV per atom in nine of ten, but about one magnetic run in fifty ended in another state."}, "notes": ["A learned potential took the relaxation's first steps, and DFT finished it. No distortion of lower symmetry was looked for, except any that an order of spins or orbitals brings, so the crystal may be unstable against one.", "The hull is built from a list of measured and predicted phases of these elements, in the same method. Most of those were relaxed by a learned potential and then loosely by DFT, which in a few left the potential's cell as it was.", "In our tests the cohesive energies of 22 transition metals missed by 0.4 eV per atom on average, and a compound carries its elements' errors in proportion.", "The states at the Fermi level are averaged over about 0.1 eV.", "A label such as Mn1 counts that element's sites, in the structure's order.", "Our list of phases has no other structure of this formula, so none was compared.", "r²SCAN puts the magnetic metals Cr, Fe and Co too low in energy beside many of their compounds, so one that has been made can seem unstable, most of all where that element is among its competing phases. In our tests, the formation energies of CoSb, Co₂P, Zr₂Co, HfCo₂, FeGe, FeSi and Cr₃Si lay about 0.1 to 0.2 eV per atom above measured ones, but those of Pt's alloys with Cr or Fe (CrPt₃, FePt, FePt₃ and Fe₃Pt) lay about as far below.", "r²SCAN can give a metal moments that are too large, or that the real one lacks, and can choose the wrong order."], "values": {"formation_energy_eV_per_atom": -0.277, "energy_above_hull_meV_per_atom": 0, "cohesive_energy_eV_per_atom": 4.49, "band_gap_eV": 0.0, "states_at_fermi_level_per_eV_per_atom": 0.26, "unenhanced_sommerfeld_coefficient_mJ_per_K2_per_mol_of_atoms": 0.61, "density_g_per_cm3": 8.78, "volume_Å3_per_atom": 11.57, "magnetic_order": "ferromagnetic", "kind_of_order_is_decided_in_this_method": true, "net_moment_μB_per_formula_unit": 23.01, "dimensions_of_bonding": 3, "is_polar": false, "nearest_neighbours_Å": {"V–Co": 2.42, "Co–Ge": 2.43, "Mn–Co": 2.45}, "neighbours": {"V": "8 Co (2 at 2.42 and 6 at 2.46 Å) and 6 Ge at 2.87 Å", "Mn1 and Mn2": "8 Co at 2.45 to 2.51 Å and 6 Ge at 2.84 to 2.85 Å", "Co1": "1 V at 2.42 Å, 4 Ge (3 at 2.44 and 1 at 2.53 Å), 3 Mn at 2.49 Å and 6 Co (3 at 2.85 and 3 at 2.87 Å)", "Co2, Co3 and Co5": "4 Ge at 2.43 to 2.48 Å, 4 Mn at 2.45 to 2.47 Å and 6 Co at 2.85 to 2.87 Å", "Co4": "3 V at 2.46 Å, 4 Ge (1 at 2.46 and 3 at 2.49 Å), 1 Mn at 2.51 Å and 6 Co (3 at 2.81 and 3 at 2.85 Å)", "Ge1 and Ge2": "8 Co at 2.45 to 2.53 Å and 6 Mn at 2.84 to 2.85 Å", "Ge3": "8 Co at 2.43 to 2.49 Å, 3 Mn at 2.84 Å and 3 V at 2.87 Å"}, "lowest_mixture_of_other_formulas": [{"formula": "Co2MnGe", "space_group": "Fm-3m", "share_of_atoms": 0.8, "formation_energy_eV_per_atom": -0.272, "structure_is_from": "the Materials Project"}, {"formula": "VCoGe", "space_group": "F-43m", "share_of_atoms": 0.15, "formation_energy_eV_per_atom": -0.375, "structure_is_from": "Alexandria"}, {"formula": "Co", "share_of_atoms": 0.05}], "energy_above_that_mixture_meV_per_atom": -3}, "structure": {"cell": {"a": 4.031, "c": 49.3}, "sites": [["V", "3a", 0, 0, 0], ["Mn", "6c", 0, 0, 0.1999], ["Mn", "6c", 0, 0, 0.4002], ["Co", "6c", 0, 0, 0.0491], ["Co", "6c", 0, 0, 0.15], ["Co", "6c", 0, 0, 0.2501], ["Co", "6c", 0, 0, 0.3492], ["Co", "6c", 0, 0, 0.4499], ["Ge", "3b", 0, 0, 0.5], ["Ge", "6c", 0, 0, 0.1004], ["Ge", "6c", 0, 0, 0.2993]], "relaxed_in": "r²SCAN", "before_relaxation": {"source": "a guess, made by putting other elements into another crystal's structure, and relaxing or resizing it with learned potentials", "space_group": "R-3m", "cell": {"a": 4.031, "c": 49.303}, "sites": [["V", "3a", 0, 0, 0], ["Mn", "6c", 0, 0, 0.2], ["Mn", "6c", 0, 0, 0.4001], ["Co", "6c", 0, 0, 0.0492], ["Co", "6c", 0, 0, 0.15], ["Co", "6c", 0, 0, 0.2501], ["Co", "6c", 0, 0, 0.3493], ["Co", "6c", 0, 0, 0.4499], ["Ge", "3b", 0, 0, 0.5], ["Ge", "6c", 0, 0, 0.1002], ["Ge", "6c", 0, 0, 0.2995]]}}, "notes_on_the_results": {"notes": ["The formation energy is relative to bcc V, antiferromagnetic δ-Mn (lower in r²SCAN than its usual form), ferromagnetic fcc Co (lower in r²SCAN than its usual form) and diamond Ge.", "The relaxed crystal is itself among the listed phases, one built by analogy with a form of CrMn₄Co₁₀Ge₅."]}, "run_times": {"relaxation_and_ground_state": ["The learned potential PET-OMat, first guess at the structure, which DFT may not use (20 atoms): 11 s on 4 vCPUs (Intel Xeon).", "r²SCAN single point (20 atoms, 49 k-points, spin-polarised): 42 s on 4 vCPUs (Intel Xeon).", "r²SCAN single point, 49 runs (spin-polarised): from 13 s (20 atoms, 200 k-points, light settings) to 6.1 min (80 atoms, 100 k-points, light settings) on 16 vCPUs, summing to 51 min.", "r²SCAN relaxation, 3 runs (spin-polarised, 5 steps): from 24 s (20 atoms, 196 k-points) to 94 s (40 atoms, 100 k-points) on 16 vCPUs (Intel Xeon), summing to 3.2 min.", "r²SCAN single point (20 atoms, 200 k-points, spin-polarised, light settings): 4.0 min on 16 vCPUs (AMD EPYC).", "r²SCAN single point with band energies, 2 runs (20 atoms, 1,250 k-points, spin-polarised): 71 s (bands at 8 k-points) and 95 s (bands at 111 k-points) on 16 vCPUs (Intel Xeon).", "Together these used 16 vCPU-hours."]}}